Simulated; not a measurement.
{"formula": "Rb2YScTe4", "space_group": "P2/m", "property": "point defect", "of": {"defect": "Te vacancy", "site": ["Te", "2n", 0.2786, 0.5, 0.306]}, "method": {"name": "DD-RSH-CAM supercell at one k-point, with the atoms held where r²SCAN+rVV10 left them after a search in PBEsol, and corrected for its size", "program": "VASP 6.6.1, with our DFT code for the band gap and the permittivities, and pydefect 0.10.1 for the correction", "known_error": "Seven anion vacancies' levels were 0.2 eV from measured ones on average."}, "notes": ["Charges from +2 to 0 were calculated, in a supercell of 48 atoms whose images lie 9.8 Å apart. There, at one mean-value k-point, away from Γ, VASP relaxed seven defect structures with PBEsol, and then, with r²SCAN+rVV10, the best at each charge that the defect held. A relaxation stops, often at its first step in the second functional, once it is predicted to gain under 4 meV more in the first or 8 meV in the second, and that gain is counted. One that runs out of steps may have up to 50 meV left. The size correction (after Kumagai and Oba) uses a static permittivity of 7.7 to 15.2 by axis. Of two sites it is on the one that is lowest at a charge of +2, by 0.17 eV in PBEsol. Its other charges were started only there, and on another site its levels may differ.", "The remaining notes are on the crystal's structure and ground state.", "The gap in r²SCAN+rVV10 is typically 20 to 30% too narrow, by our tests.", "With spin–orbit coupling a gap in r²SCAN+rVV10 is usually too narrow, so it needn't be nearer the real one than the gap without."], "caution": "Some of these results are doubtful; see the notes after them.", "structure": {"cell": {"a": 7.622, "b": 4.396, "c": 8.789, "beta": 106.77}, "sites": [["Rb", "1a", 0, 0, 0], ["Rb", "1e", 0.5, 0.5, 0], ["Y", "1f", 0, 0.5, 0.5], ["Sc", "1g", 0.5, 0, 0.5], ["Te", "2m", 0.2433, 0, 0.6993], ["Te", "2n", 0.2786, 0.5, 0.306]], "relaxed_in": "r²SCAN+rVV10", "starting_structure": "a calculated one from the Alexandria database"}, "values": {"host_band_gap_eV": 2.18, "stable_charges": [2, 1, 0], "further_charges_may_be_stable": true, "transition_levels": [{"charges": "+2/+1", "above_valence_band_eV": 1.36, "below_conduction_band_eV": 0.83}, {"charges": "+1/0", "above_valence_band_eV": null, "below_conduction_band_eV": null}]}, "ground_state": {"method": "r²SCAN+rVV10", "program": "our DFT code", "energy_above_hull_meV_per_atom": 8, "magnetic_order": "none"}, "notes_on_the_results": {"notes": ["VASP then ran DD-RSH-CAM on three of the defect's structures and on the perfect cell, with the atoms held. Those are the states that were stable in r²SCAN or might become so, and the hybrid hasn't tested any other charge. The valence-band top is the perfect cell's highest level, moved by r²SCAN's step from its k-point to the true top, and the gap of 2.2 eV is DD-RSH-CAM's by our DFT code. These values leave out spin–orbit coupling, which narrows the ground state's gap by 0.29 eV. DD-RSH-CAM's share of exact exchange falls from 100% at short range to 16% at long range, which is the inverse of the crystal's electronic permittivity, and is half way between at 0.4 Å.", "As the Fermi level rises through the gap, the defect's charge goes from +2 to +1, then 0. (+2/+1) lies 1.36 eV above the valence-band top and 0.83 eV below the conduction-band bottom. (+1/0) isn't settled: at a charge of 0, a further electron may well be held like the one before it, but this method can't show by how much. It isn't known whether the defect can turn negative.", "Counting from the valence-band top, the study from r²SCAN+rVV10's energies, in HSE06's gap of 1.8 eV, has (+2/+1) at 0.99 eV; (+1/0) not settled. That puts (+2/+1) 0.77 eV below HSE06's conduction-band bottom.", "At a charge of +2, its 2 nearest Sc (at first 2.99 Å away) move about 0.4 Å outwards, its nearest Y (at first 3.08 Å away) moves about 0.35 Å outwards, and its 3 nearest Rb (at first 3.56 to 3.64 Å away) move by up to 0.1 Å outwards and 0.2 Å inwards. At a charge of +1, with one unpaired electron and 67% of the atoms' spin on two Sc and one Y, its 2 nearest Sc (at first 2.99 Å away) move about 0.25 Å outwards, its nearest Y (at first 3.08 Å away) moves about 0.25 Å outwards, and its 3 nearest Rb (at first 3.56 to 3.64 Å away) move by up to 0.3 Å inwards.", "These further numbers aren't settled. By DD-RSH-CAM's own states, at +2, +1 and 0, (+1/0) lies 0.21 eV inside the conduction band. The energy of so spread an electron depends on the cell. At its one k-point, the perfect crystal's lowest empty level lies 0.30 eV above the conduction-band bottom, and the electron gains up to 0.24 eV by exchange with itself."]}, "run_times": {"this_property": ["Our DFT code, r²SCAN DFPT permittivity and Born charges with their ground state (8 atoms, 80 k-points, further k-points of its own for the field's response): 51 s on 16 vCPUs (Intel Xeon).", "Our DFT code, RPA@r²SCAN dielectric matrix at one q-point with its ground state (8 atoms, 2 k-points, 1,176 empty bands, 150 eV screening cutoff): 33 s on 16 vCPUs (Intel Xeon).", "Our DFT code, DD-RSH-CAM single point (8 atoms, 48 k-points): 1.9 min on 16 vCPUs (Intel Xeon).", "Our DFT code, DD-RSH-CAM's screened stand-in single point with band energies (8 atoms, 48 k-points, bands at 2 k-points): 61 s on 16 vCPUs (AMD EPYC).", "Our DFT code, r²SCAN single point, 2 runs (8 atoms): 12 s (36 k-points) and 16 s (140 k-points) on 4 vCPUs (Intel Xeon).", "Our DFT code, r²SCAN single point with band energies (8 atoms, 36 k-points, bands at 96 k-points): 5 s on 16 vCPUs (AMD EPYC).", "Our DFT code, r²SCAN single point with band energies, 2 runs (8 atoms): 12 s (36 k-points, bands at 21 k-points) and 15 s (72 k-points, bands at 4 k-points) on 4 vCPUs (Intel Xeon).", "Our DFT code, HSE06 single point with band energies (8 atoms, 48 k-points, bands at 2 k-points): 2.4 min on 16 vCPUs (Intel Xeon).", "Our DFT code, r²SCAN DFPT Γ-point phonons, permittivity and Born charges with their ground state (8 atoms, 80 k-points, further k-points of its own for the field's response): 43 s on 16 vCPUs (AMD EPYC).", "pydefect, finite-size charge corrections, 11 runs: 2 to 4 s each on 4 vCPUs, summing to 29 s.", "Its runs, timed or not, include those on the perfect crystal, and the semilocal search for the defect's structures."]}}